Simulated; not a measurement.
{"formula": "Zr4TiZn3", "space_group": "P4/mmm", "property": "plasma frequency and Fermi velocity", "method": {"name": "r²SCAN", "program": "The DFT code and BoltzTraP2 26.3.1", "known_error": "In our tests on 28 metals, its plasma frequencies missed the measured ones by 13% in the median and were mostly too high, most of all in the magnets Fe and FeSn, at 1.7 and 2.6 times the measured."}, "notes": ["BoltzTraP2 interpolated the bands from 1223 irreducible k-points. The sums over the Fermi surface are at 300 K, without spin–orbit coupling. The plasma frequency is Drude's, unscreened. All electrons are taken to have one mean free path λ, which isn't calculated. Correlations that make electrons heavier are left out.", "These are the figures of the magnetic order that is given, and can change much with that order."], "caution": "The crystal's structure or ground state is in some doubt; see the notes after the results.", "structure": {"cell": {"a": 3.342, "c": 13.624}, "sites": [["Zr", "2g", 0, 0, 0.1322], ["Zr", "2g", 0, 0, 0.378], ["Ti", "1c", 0.5, 0.5, 0], ["Zn", "1d", 0.5, 0.5, 0.5], ["Zn", "2h", 0.5, 0.5, 0.2548]], "relaxed_in": "r²SCAN", "starting_structure": "a calculated one from the Alexandria database"}, "values": {"plasma_frequency_eV": 2.37, "rms_fermi_velocity_1e5_m_per_s": 2.51, "resistivity_times_mean_free_path_1e-16_ohm_m2": 23.4, "lowest_plasma_frequency_eV": 1.84, "highest_plasma_frequency_eV": 2.6, "resistivity_times_mean_free_path_along_best_axis_1e-16_ohm_m2": 19.8, "resistivity_times_mean_free_path_along_worst_axis_1e-16_ohm_m2": 36.9}, "ground_state": {"method": "r²SCAN", "program": "dft", "energy_above_hull_meV_per_atom": 15, "magnetic_order": "antiferromagnetic"}, "notes_on_the_results": {"notes": ["The plasma frequency is 2.60 eV in the ab plane and 1.84 along c, with a root mean square of 2.37. On their own k-mesh, these sums have 0.65 states per eV and atom at the Fermi level.", "The resistivity times λ is 19.8 × 10⁻¹⁶ Ω m² in the ab plane and 36.9 along c, with a harmonic mean of 23.4.", "The remaining notes are on the crystal's structure and ground state.", "Only some starts reach its moments, and DFT often gives such a metal moments that the real one lacks, so this one's may not be real."]}, "run_times": {"this_property": ["r²SCAN single point with band energies, 10 runs (16 atoms, 288 k-points, spin-polarised): from 22 s (bands at 35 k-points) to 1.8 min (bands at 611 k-points) on 16 vCPUs (AMD EPYC), summing to 11 min.", "BoltzTraP2, band interpolation and Boltzmann transport, 5 runs (16 atoms): from 3 s (24 bands, 35 irreducible k-points) to 30 s (28 bands, 1,223 irreducible k-points) on 4 vCPUs (AMD EPYC), summing to 50 s.", "Together these used 3.0 vCPU-hours."]}}